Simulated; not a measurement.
{"material": "amorphous B₅₁N₃₅C₁₄ at 2.341 g/cm³", "nominal_atomic_percent": {"B": 51.0, "C": 14.0, "N": 35.0}, "how_its_cells_were_made": "Learned potentials (NEPs) cooled 6 melts of about 100 atoms (starting temperature 3900 to 4500 K) at 8.5 to 38 K/ps, at the stated density. Of several coolings of each, the amorphous one of lowest energy was annealed by the learned potential PET-MAD. The amorphous ones were 6 from NEP89. VASP, in r²SCAN+rVV10 without spin, then relaxed each glass's atoms at 0 K. Springs hindered gas molecules from forming while it was hot. The density is an input. So fast a quench leaves far more dangling bonds than a real film has, and the composition may really crystallise or unmix.", "cell": "Number 5 of 6. One cell's values scatter about the glass's.", "atoms_in_the_cell": {"B": 51, "C": 14, "N": 35}, "structure": {"method": "A learned potential's quench, last relaxed in r²SCAN+rVV10 by our DFT code.", "cubic_cell_side_angstrom": 9.503, "positions_angstrom": {"B": [[5.15, 7.35, 9.37], [0.16, 6.88, 6.94], [9.42, 3.13, 4.39], [6.6, 0.31, 4.98], [8.6, 8.11, 3.22], [5.62, 7.04, 3.51], [3.08, 4.83, 6.92], [4.68, 0.36, 9.22], [1.58, 2.06, 6.01], [4.51, 3.02, 0.28], [4.05, 5.22, 9.23], [6.98, 2.83, 5.14], [5.52, 4.21, 7.46], [0.8, 5.01, 2.76], [7.47, 5.37, 6.58], [3.31, 5.95, 3.02], [2.74, 3.61, 1.86], [0.55, 1.85, 0.53], [2.02, 8.7, 9.14], [3.61, 8.56, 1.52], [5.64, 1.76, 7.66], [1.95, 3.79, 8.88], [2.36, 3.92, 4.58], [1.63, 6.73, 1.1], [8.87, 5.76, 4.76], [5.53, 6.43, 7.18], [0.35, 4.51, 7.26], [8.64, 8.39, 5.52], [7.96, 4.53, 2.63], [8.5, 2.09, 2.17], [5.98, 5.16, 0.92], [1.6, 8.36, 2.17], [6.82, 7.06, 2.27], [8.64, 6.05, 0.88], [8.03, 9.25, 1.03], [7.38, 7.67, 8.7], [7.76, 3.27, 8.0], [5.94, 8.67, 2.81], [0.36, 6.97, 8.55], [5.45, 5.13, 4.69], [0.57, 0.64, 3.4], [1.01, 9.36, 6.92], [3.79, 2.92, 6.39], [5.75, 8.47, 4.5], [4.33, 1.43, 1.98], [7.67, 0.99, 9.08], [8.73, 1.32, 5.84], [5.57, 2.56, 4.0], [3.31, 0.72, 7.37], [6.23, 3.04, 1.8], [4.3, 9.04, 3.97]], "C": [[2.88, 9.5, 4.26], [1.89, 1.31, 1.23], [2.39, 4.58, 3.11], [8.19, 7.26, 4.49], [6.24, 6.09, 5.8], [3.23, 3.98, 0.27], [0.63, 2.98, 9.09], [9.09, 4.6, 3.72], [7.27, 5.69, 1.7], [0.52, 5.81, 1.52], [2.21, 9.38, 1.08], [2.79, 7.25, 2.17], [9.04, 5.55, 6.34], [6.64, 7.12, 4.75]], "N": [[5.25, 2.38, 2.65], [1.51, 7.36, 9.29], [9.39, 1.85, 3.25], [8.56, 1.17, 0.92], [2.74, 2.06, 1.92], [4.61, 1.53, 0.5], [4.97, 2.96, 7.23], [6.06, 3.83, 4.55], [1.88, 0.56, 4.14], [5.74, 3.73, 0.66], [1.3, 3.07, 5.03], [4.93, 6.04, 0.48], [0.37, 8.77, 2.93], [6.95, 4.38, 7.5], [0.56, 1.12, 6.39], [7.06, 1.95, 8.21], [4.54, 8.52, 0.29], [8.35, 2.64, 5.39], [3.4, 4.17, 5.65], [2.21, 9.33, 7.8], [6.08, 7.27, 8.18], [0.28, 8.2, 6.38], [8.51, 6.82, 9.15], [7.61, 3.19, 2.19], [2.94, 1.8, 6.46], [9.18, 3.56, 8.18], [7.6, 9.06, 9.18], [4.39, 5.33, 7.67], [1.81, 4.61, 7.63], [7.93, 0.14, 5.55], [4.56, 9.44, 2.53], [6.09, 1.65, 4.98], [7.49, 8.47, 2.2], [4.62, 5.95, 3.69], [4.73, 0.61, 7.77]]}}, "density": {"method": "It's an input.", "g_per_cm3": 2.34}, "pressure": {"method": "The static pressure at that density, in r²SCAN+rVV10 by our DFT code.", "known_error": "It was within 1.5 GPa of VASP's in 19 films. It depends on the quench, and isn't a prediction of a deposited film's stress.", "gpa": -3.4}, "thermal_conductivity": {"method": "Calculated by the harmonic theory of Allen and Feldman, in r²SCAN+rVV10 without spin, by our plane-wave PAW DFT code. That relaxed the cell's atoms again at its volume, to 0.003 eV/Å, and found its force constants by perturbation theory, at 500 eV and the k-point (¼, ¼, ¼). They were interpolated to 4×4×4 wavevectors, with the long-ranged forces of the Born charges. A mode's diffusivity sums its couplings to the others by the heat flux, and we gave that sum's delta function a Gaussian's standard deviation of 2.4 meV, which is four spacings of the lower half of the modes. The modes have Bose–Einstein statistics, and the structure is frozen at every temperature. Anharmonicity, the long free paths of sound waves, any electrons' heat and a film's interfaces are left out.", "known_error": "It failed its check, and can read far too low. For 17 films of silicon nitride, silicon and carbon at room temperature, it gave a median 0.7 of the measured value, and 0.4 to 1.0 for eight in ten. It told them apart no better than one constant does. Hydrogenated silicon came out at a third of the measured value, and a bulk diamond-like carbon at under a tenth. Three carbon films read 0.8 to 1.5 at room temperature, and 0.4 to 0.9 at 100 K.", "cautions": ["Some of these results are doubtful; see the notes after them."], "at_300_k_w_per_m_k": 1.6, "along_x_y_and_z_at_300_k_w_per_m_k": [1.77, 1.74, 1.3], "by_temperature_w_per_m_k": {"100 K": 0.407, "150 K": 0.733, "200 K": 1.06, "250 K": 1.35, "300 K": 1.6, "400 K": 1.98, "500 K": 2.23, "600 K": 2.4}, "notes_on_the_results": {"cautions": ["In this cell, halving or doubling the Gaussian changes the value at 100 K by 21%."]}}, "dielectric_response": {"method": "Perturbation theory in r²SCAN+rVV10 by our DFT code, on a shifted 2×2×2 mesh, with the ions' part from the harmonic modes at Γ. One soft mode can dominate that part in a cell.", "known_error": "These weren't checked against measurements, and defect levels in a quenched cell's gap can inflate them. In 16 cells the electronic constant was a median 7% above that of a method in VASP, and the static one 11%.", "electronic_dielectric_constant": 5.8, "static_dielectric_constant": 8.52, "mean_born_charges_e": {"B": 1.87, "C": -1.26, "N": -2.22}}, "run_times": ["r²SCAN+rVV10 relaxation, perturbation theory with a field and Allen–Feldman sums in our DFT code (100 atoms): 289 s on 16 vCPUs (AMD EPYC)."]}